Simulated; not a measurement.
{"formula": "Rb2SrCaCl6", "space_group": "P2_1/c", "property": "relaxed structure and formation energy", "method": {"name": "r²SCAN+rVV10", "program": "dft"}, "notes": ["A learned potential took the relaxation's first steps, and DFT finished it. No distortion of lower symmetry was looked for, except any that an order of spins or orbitals brings, so the crystal may be unstable against one.", "The hull is built from a list of measured and predicted phases of these elements, in the same method. Most of those were relaxed by a learned potential and then loosely by DFT, which in a few left the potential's cell as it was.", "A label such as Cl1 counts that element's sites, in the structure's order.", "The formation energy is relative to bcc Rb, fcc Sr (ferromagnetic in r²SCAN+rVV10, unlike the real metal; the moments lower that metal by about 8 meV per Sr atom), fcc Ca and Cl₂ molecules.", "Our list of phases has no other structure of this formula, so none was compared.", "The gap of a halide in r²SCAN+rVV10 is typically 25 to 35% too narrow, by our tests."], "structure": {"cell": {"a": 7.417, "b": 7.785, "c": 13.025, "beta": 124.5}, "sites": [["Rb", "4e", 0.2719, 0.0673, 0.7506], ["Sr", "2a", 0, 0, 0], ["Ca", "2d", 0.5, 0, 0.5], ["Cl", "4e", 0.165, 0.0236, 0.2569], ["Cl", "4e", 0.2487, 0.6936, 0.0466], ["Cl", "4e", 0.3594, 0.2064, 0.048]], "relaxed_in": "r²SCAN+rVV10", "before_relaxation": {"source": "a calculated one from the Alexandria database", "space_group": "P2_1/c", "cell": {"a": 7.631, "b": 7.881, "c": 13.31, "beta": 124.8}, "sites": [["Rb", "4e", 0.2676, 0.0562, 0.7502], ["Sr", "2a", 0, 0, 0], ["Ca", "2d", 0.5, 0, 0.5], ["Cl", "4e", 0.1691, 0.0252, 0.2568], ["Cl", "4e", 0.2568, 0.7014, 0.045], ["Cl", "4e", 0.3487, 0.2138, 0.047]]}}, "values": {"formation_energy_eV_per_atom": -2.651, "energy_above_hull_meV_per_atom": 19, "cohesive_energy_eV_per_atom": 4.02, "band_gap_eV": 6.15, "gap_is_direct": false, "least_direct_gap_eV": 6.17, "density_g_per_cm3": 2.74, "volume_Å3_per_atom": 30.99, "magnetic_order": "none", "dimensions_of_bonding": 3, "is_polar": false, "nearest_neighbours_Å": {"Ca–Cl": 2.71, "Sr–Cl": 2.84, "Rb–Cl": 3.26}, "neighbours": {"Rb": "8 Cl at 3.26 to 3.73 Å [1 more Cl at 4.29 Å]", "Sr": "6 Cl (2 at 2.84 and 4 at 2.86 Å) [SrCl₆ octahedron]", "Ca": "6 Cl (2 at 2.71, 2 at 2.72 and 2 at 2.73 Å) [CaCl₆ octahedron]", "Cl1": "1 Ca at 2.71 Å, 1 Sr at 2.84 Å and 2 Rb at 3.26 and 3.29 Å", "Cl2": "1 Ca at 2.72 Å, 1 Sr at 2.86 Å and 3 Rb (1 at 3.27, 1 at 3.53 and 1 at 3.73 Å)", "Cl3": "1 Ca at 2.73 Å, 1 Sr at 2.86 Å and 3 Rb (1 at 3.28, 1 at 3.53 and 1 at 3.71 Å)"}, "lowest_mixture_of_other_formulas": [{"formula": "RbCaCl3", "space_group": "Pnma", "share_of_atoms": 0.417, "formation_energy_eV_per_atom": -2.646, "structure_is_from": "Alexandria"}, {"formula": "RbSr2Cl5", "space_group": "P2_1/c", "share_of_atoms": 0.4, "formation_energy_eV_per_atom": -2.795, "structure_is_from": "the Materials Project"}, {"formula": "Rb4CaCl6", "space_group": "R-3c", "share_of_atoms": 0.183, "formation_energy_eV_per_atom": -2.455, "structure_is_from": "Alexandria"}], "energy_above_that_mixture_meV_per_atom": 19}, "notes_on_the_results": {"notes": ["Through its 6 Cl, Sr shares corners with 6 Ca. Through its 6 Cl, Ca shares corners with 6 Sr. That count leaves out Rb.", "No moments survive from a start with parallel spins.", "The band gap is indirect, from the zone-boundary point k = (0.5, 0.5, −0.5) to Γ. The least direct gap lies at Γ. Here k is in the reciprocal axes of the conventional cell."], "on_the_method": {"known_error": "On compounds with a large volume per atom in our tests, it missed measured formation enthalpies by 0.06 eV per atom and volumes by 1.7% on average. Its competing phases and elements may have used any of our builds. Put on one zero, their energies agreed within 0.13 meV per atom in nine of ten, but about one magnetic run in fifty ended in another state."}}, "run_times": {"relaxation_and_ground_state": ["The learned potential PET-MAD, first guess at the structure, which DFT may not use (20 atoms): 12 s on 4 vCPUs (AMD EPYC).", "r²SCAN+rVV10 single point, 2 runs (20 atoms): 12 s (72 k-points) and 13 s (18 k-points, spin-polarised) on 16 vCPUs (Intel Xeon).", "r²SCAN+rVV10 relaxation (20 atoms, 18 k-points, 5 steps): 8 s on 16 vCPUs (Intel Xeon).", "r²SCAN+rVV10 single point with band energies, 2 runs (20 atoms, 18 k-points): 11 s (bands at 19 k-points) and 20 s (bands at 54 k-points) on 16 vCPUs (Intel Xeon).", "Together these used 18 vCPU-minutes."]}}